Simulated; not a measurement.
{"formula": "Hf2Te", "space_group": "C2/m", "property": "orbital make-up of the electronic states", "method": {"name": "r²SCAN, with Löwdin's projections of the states", "program": "our DFT code", "known_error": "In our tests on 61 crystals, our DFT code and VASP agreed within 0.05 eV on a centre and 1 point on a share nine times in ten, but another choice of orbitals often changes a share by 10 to 60% of itself, and typically moves a centre by 0.1 eV, or by 0.3 for an early metal's d and 0.7 for a metal's p."}, "notes": ["Our DFT code projects the states on free atoms' orbitals, made orthogonal by Löwdin's method, and our own script averages over energy, so counts and shares are approximate.", "A shell's centre is the mean energy of the middle 80% of its filled states, over all its element's atoms, and its marks are the means around their 10% and 90% points. Its count includes its share of the bonds, so a formally empty shell has one too.", "Energies are from the Fermi level, and states are counted down to −17 eV. A shell may have gaps between its marks, so its centre is a mean and needn't be a level. Weight in a distant band can pull a mark far out, and the centre too.", "Densities of states are of both spins, and are converged to about 5%, except beside narrow peaks and in dips. Those at the Fermi level are averaged over about 0.1 eV, so beside a steep edge they take in its tail.", "The rest of the states lies in shells that aren't named, such as most elements' outer s, or in no orbital, as between the atoms. Most metals' empty p shells aren't projected on, so their neighbours' counts and shares take in part of that weight.", "These states are calculated without spin–orbit coupling, which would split Hf 5d and Te 5p."], "caution": "The crystal's structure or ground state is in some doubt; see the notes after the results.", "structure": {"cell": {"a": 15.244, "b": 3.751, "c": 10.094, "beta": 90.49}, "sites": [["Hf", "4i", 0.0882, 0, 0.4239], ["Hf", "4i", 0.2209, 0, 0.1267], ["Hf", "4i", 0.2502, 0, 0.6164], ["Hf", "4i", 0.4106, 0, 0.3425], ["Te", "4i", 0.1338, 0, 0.8699], ["Te", "4i", 0.4169, 0, 0.8007]], "relaxed_in": "r²SCAN", "starting_structure": "a calculated one from the Materials Project"}, "values": {"filled_shells": {"Hf 5d": {"electrons_per_atom": 3.1, "centre_eV": -1.9, "lower_mark_eV": -5.6, "upper_mark_eV": -0.4}, "Te 5s": {"electrons_per_atom": 1.7, "centre_eV": -12.52, "lower_mark_eV": -13.2, "upper_mark_eV": -9.0}, "Te 5p": {"electrons_per_atom": 4.3, "centre_eV": -4.21, "lower_mark_eV": -6.0, "upper_mark_eV": -2.1}}, "states_at_the_fermi_level_per_eV_per_atom": 0.59, "mean_states_per_eV_per_atom_in_ranges_from_the_fermi_level": {"−1.5 to 0 eV": 0.78, "−0.3 to 0 eV": 0.63, "0 to 0.3 eV": 0.71, "0 to 1.5 eV": 0.62}, "shares_at_the_fermi_level_percent": {"Hf 5d": 88, "Te 5p": 5, "the rest": 7}, "states_at_the_fermi_level_per_eV_per_atom_of_its_element": {"Hf 5d": 0.78, "Te 5s": 0.006, "Te 5p": 0.089}}, "ground_state": {"method": "r²SCAN", "program": "our DFT code", "energy_above_hull_meV_per_atom": 18, "magnetic_order": "none"}, "notes_on_the_results": {"notes": ["Within 1.5 eV of the Fermi level the density of states, per eV and atom and averaged over about 0.1 eV, is highest (1.06) at −0.70 eV. It stays above half of that from −2.12 to +0.58 eV. Within 1.5 eV of the Fermi level it is lowest (0.44) at +1.10 eV.", "The remaining notes are on the crystal's structure and ground state.", "Learned potentials relaxed some other structures of this formula and put them higher, and DFT didn't calculate them, so one may still be lower."]}, "run_times": {"this_property": ["Our DFT code, r²SCAN single point with density of states (12 atoms, 400 k-points, 2,268-point k-mesh for the density of states): 3.1 min on 16 vCPUs (AMD EPYC)."]}}